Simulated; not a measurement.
{"formula": "CeNdH2Br4", "space_group": "P-6m2", "property": "orbital make-up of the electronic states", "method": {"name": "r²SCAN+rVV10, with Löwdin's projections of the states", "program": "our DFT code", "known_error": "In our tests on 61 crystals, our DFT code and VASP agreed within 0.05 eV on a centre and 1 point on a share nine times in ten, but another choice of orbitals often changes a share by 10 to 60% of itself, and typically moves a centre by 0.1 eV, or by 0.3 for an early metal's d and 0.7 for a metal's p."}, "notes": ["Our DFT code projects the states on free atoms' orbitals, made orthogonal by Löwdin's method, and our own script averages over energy, so counts and shares are approximate.", "A shell's centre is the mean energy of the middle 80% of its filled states, over all its element's atoms, and its marks are the means around their 10% and 90% points. Its count includes its share of the bonds, so a formally empty shell has one too.", "The shares of the highest filled and the lowest empty state are means over any states that are degenerate with them. Those within 0.3 eV can differ, since a flatter band nearby can outweigh that state.", "The rest of the states lies in shells that aren't named, such as most elements' outer s, or in no orbital, as between the atoms. Most metals' empty p shells aren't projected on, so their neighbours' counts and shares take in part of that weight.", "The d shells of Ce and Nd are wide enough to take in part of the neighbours' states, so their weight in the filled states can be too high.", "These states are calculated without spin–orbit coupling, which would split Br 4p and Ce 4f.", "The remaining notes are on the crystal's structure and ground state.", "Nd is calculated as trivalent, with its 4f electrons held in the core, so their moment and levels are left out. Its PAW file is pslibrary's, regenerated with an added f projector that was set by agreement with VASP.", "r²SCAN leaves the 4f electron of trivalent Ce at the Fermi level, which can make an insulator a metal. A partly filled 4f shell has several states in r²SCAN, and a calculation can end in one that is up to 0.1 eV per atom above the lowest.", "r²SCAN+rVV10 can choose the wrong magnetic order, or give one to a crystal that really has none."], "caution": "The crystal's structure or ground state is in some doubt; see the notes after the results.", "structure": {"cell": {"a": 4.005, "c": 13.987}, "sites": [["Ce", "1a", 0, 0, 0], ["Nd", "1b", 0, 0, 0.5], ["H", "1c", "1/3", "2/3", 0], ["H", "1f", "2/3", "1/3", 0.5], ["Br", "2h", "1/3", "2/3", 0.3615], ["Br", "2i", "2/3", "1/3", 0.1396]], "relaxed_in": "r²SCAN+rVV10", "starting_structure": "a calculated one from the Open Quantum Materials Database"}, "values": {"filled_shells": {"Ce 5d": {"electrons_per_atom": 1.8, "centre_eV": null, "lower_mark_eV": null, "upper_mark_eV": -2.7}, "Ce 4f": {"electrons_per_atom": 1.2, "centre_eV": -0.32, "lower_mark_eV": -3.0, "upper_mark_eV": 0.0}, "Nd 5d": {"electrons_per_atom": 1.9, "centre_eV": null, "lower_mark_eV": null, "upper_mark_eV": -2.6}, "H 1s": {"electrons_per_atom": 1.2, "centre_eV": -3.54, "lower_mark_eV": -5.3, "upper_mark_eV": -2.4}, "Br 4p": {"electrons_per_atom": 5.3, "centre_eV": -3.73, "lower_mark_eV": -4.9, "upper_mark_eV": -2.9}}, "shares_within_0.3_eV_of_the_valence_band_top_percent": {"Ce 4f": 97, "Ce 5d": 1, "Br 4p": 1}, "shares_within_0.3_eV_of_the_conduction_band_bottom_percent": {"Ce 4f": 96, "Ce 5d": 2, "Br 4p": 1}, "shares_of_the_highest_filled_state_percent": {"Ce 4f": 96, "Ce 5d": 2, "Br 4p": 2, "H 1s": 1}, "shares_of_the_lowest_empty_state_percent": {"Ce 4f": 96, "Ce 5d": 3, "Br 4p": 1, "the rest": 1}}, "ground_state": {"method": "r²SCAN+rVV10", "program": "our DFT code", "energy_above_hull_meV_per_atom": 0, "magnetic_order_without_the_4f_moments_of_Nd": "antiferromagnetic", "kind_of_order_is_decided_in_this_method": false}, "notes_on_the_results": {"notes": ["Part of Ce 5d lies far down, among the s bands, which pull its lower mark down to −10.3 eV, and can pull its centre too, which comes out at −3.97 eV, so neither is given as a value.", "Part of Nd 5d lies far down, among the s bands, which pull its lower mark down to −10.4 eV, and can pull its centre too, which comes out at −4.01 eV, so neither is given as a value.", "Energies are from the valence-band top, and states are counted down to −12 eV, or −17 for Ce 5d, Nd 5d and Br 4p. A shell may have gaps between its marks, so its centre is a mean and needn't be a level. Weight in a distant band can pull a mark far out, and the centre too.", "The remaining notes are on the crystal's structure and ground state.", "The magnetic order is undecided, since the states that were compared may fill their orbitals differently.", "Beside the open 4f shell of trivalent Ce, the gap in r²SCAN+rVV10 usually opens at the 4f levels, and one of this size was typically a third of HSE06's in our tests."]}, "run_times": {"this_property": ["Our DFT code, r²SCAN+rVV10 single point with density of states (32 atoms, 80 k-points, 8×8×8 k-mesh for the density of states, spin-polarised): 8.2 min on 16 vCPUs (Intel Xeon)."]}}